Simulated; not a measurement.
{"series": "Crystals in Fd-3m with 8 Pd and 4+12 X in the primitive cell: Hall coefficients", "what_changes": "the element X, and at times its site or the structure's type", "about": "These values are gathered from the members' own records, and the series may have further members that aren't given here. A pair of members is compared in the methods that have both. The methods disagree on it if two put it in opposite orders, each by more than any stated margin, and it's otherwise too close to tell if one is within that margin. Signs are counted likewise. A percentage is null where the mean size is within the margin. Agreement between methods doesn't show that they're right.", "quantities": [{"quantity": "the mean weak-field Hall coefficient at 295 K, for equal mean free paths, in 1e-10 m³/C", "methods_and_checks": ["Plane-wave PAW DFT, on perfect crystals at zero pressure, some of which may really be disordered, or stable only at another pressure or temperature. The main method is r²SCAN. Every method takes the main one's 0 K lattice. The transport is semiclassical, and the scattering isn't calculated: all states are assumed to have equal paths. The mean is a third of the Hall tensor's trace, and is negative for electrons. Our Hall coefficients missed their lab check, which was fixed beforehand for equal paths. In 15 nonmagnetic compounds at room temperature, two of them silicides and none an aluminide, the main method's differed from the measured ones by a median 59%, with one sign wrong, and 5 of 14 elements' signs were wrong too. For equal times the compounds' differed by 57%, with no sign wrong. With the phonons' own scattering they differed by 39%, with no sign wrong, in the 14 that gave a value. Most of the measurements are of films or were read off figures, and three doubtful ones were left out. Other studies of three of our worst misses, which we looked for only afterwards, differ from those used by up to tenfold and lie nearer to ours, so these figures may overstate our errors up to twofold."], "members": [{"member": "Mg2Pd (Fd-3m)", "note": "In HSE06 the program warned of a possible lower state, with a gap or unpaired spins, though true metals can get that warning too. None was searched for. In r²SCAN its bands' parts of the mean Hall coefficient for equal paths nearly cancel, so unequal scattering could change even its sign. In r²SCAN with spin–orbit coupling the run for a better Hall tensor at 295 K gave no value, so it's that of the program's orbits, and may be 10% off or much more. In HSE06 the Hall tensor's terms change sharply with energy, which our row of energies may not resolve, so at 295 K it may be 10% off or more.", "r²SCAN": -0.7, "PBEsol": -1.27, "LAK": 0.863, "HSE06": -0.877, "r²SCAN with spin–orbit coupling": -0.341}, {"member": "Sc2Pd (Fd-3m)", "note": "It has a gap, or nearly one, in PBEsol, so it may be no metal. In HSE06 the program warned of a possible lower state, with a gap or unpaired spins, though true metals can get that warning too. None was searched for. In r²SCAN its bands' parts of the mean Hall coefficient for equal paths nearly cancel, so unequal scattering could change even its sign. In r²SCAN with spin–orbit coupling the Hall tensor's terms change sharply with energy, which our row of energies may not resolve, so at 295 K it may be 10% off or more. There's no value in PBEsol.", "r²SCAN": 0.981, "LAK": -0.252, "HSE06": 1.95, "r²SCAN with spin–orbit coupling": 11.5}, {"member": "Hf2Pd (Fd-3m)", "note": "It has a gap, or nearly one, in HSE06, so it may be no metal. A hybrid's coarse mesh can open a false gap. There's no value in HSE06.", "r²SCAN": 5.34, "PBEsol": 5.31, "LAK": 8.98, "r²SCAN with spin–orbit coupling": 5.62}], "agreement": {"margin": 0.05, "all methods": {"on_each_member's_sign": {"agree": 1, "disagree": 2}, "on_each_pair's_order": {"agree": 1, "disagree": 2}}, "LAK against r²SCAN": {"on_each_member's_sign": {"agree": 1, "disagree": 2}, "on_each_pair's_order": {"agree": 2, "disagree": 1}, "mean_difference": 1.32, "mean_absolute_difference_as_percent_of_the_mean_size": 91.7, "mean_absolute_difference_in_changes_between_members_as_percent_of_their_mean_size": 80.7}, "r²SCAN with spin–orbit coupling against r²SCAN": {"on_each_member's_sign": {"agree": 3, "disagree": 0}, "on_each_pair's_order": {"agree": 2, "disagree": 1}, "mean_difference": 3.72, "mean_absolute_difference_as_percent_of_the_mean_size": 158.9, "mean_absolute_difference_in_changes_between_members_as_percent_of_their_mean_size": 169.5}, "PBEsol against r²SCAN": {"on_each_member's_sign": {"agree": 2, "disagree": 0}, "on_each_pair's_order": {"agree": 1, "disagree": 0}, "mean_difference": -0.3, "mean_absolute_difference_as_percent_of_the_mean_size": 9.9, "mean_absolute_difference_in_changes_between_members_as_percent_of_their_mean_size": 8.9}, "HSE06 against r²SCAN": {"on_each_member's_sign": {"agree": 2, "disagree": 0}, "on_each_pair's_order": {"agree": 1, "disagree": 0}, "mean_difference": 0.396, "mean_absolute_difference_as_percent_of_the_mean_size": 68.2, "mean_absolute_difference_in_changes_between_members_as_percent_of_their_mean_size": 68.2}}}, {"quantity": "the mean weak-field Hall coefficient at 295 K, for equal relaxation times, in 1e-10 m³/C", "methods_and_checks": ["Plane-wave PAW DFT, on perfect crystals at zero pressure, some of which may really be disordered, or stable only at another pressure or temperature. The main method is r²SCAN. Every method takes the main one's 0 K lattice. The transport is semiclassical, and the scattering isn't calculated: all states are assumed to have equal times. The mean is a third of the Hall tensor's trace, and is negative for electrons. Our Hall coefficients missed their lab check, which was fixed beforehand for equal paths. In 15 nonmagnetic compounds at room temperature, two of them silicides and none an aluminide, the main method's differed from the measured ones by a median 59%, with one sign wrong, and 5 of 14 elements' signs were wrong too. For equal times the compounds' differed by 57%, with no sign wrong. With the phonons' own scattering they differed by 39%, with no sign wrong, in the 14 that gave a value. Most of the measurements are of films or were read off figures, and three doubtful ones were left out. Other studies of three of our worst misses, which we looked for only afterwards, differ from those used by up to tenfold and lie nearer to ours, so these figures may overstate our errors up to twofold."], "members": [{"member": "Mg2Pd (Fd-3m)", "note": "In HSE06 the program warned of a possible lower state, with a gap or unpaired spins, though true metals can get that warning too. None was searched for. In r²SCAN its bands' parts of the mean Hall coefficient for equal paths nearly cancel, so unequal scattering could change even its sign. In r²SCAN with spin–orbit coupling the run for a better Hall tensor at 295 K gave no value, so it's that of the program's orbits, and may be 10% off or much more. In HSE06 the Hall tensor's terms change sharply with energy, which our row of energies may not resolve, so at 295 K it may be 10% off or more.", "r²SCAN": -2.46, "PBEsol": -2.41, "LAK": -1.81, "HSE06": -2.89, "r²SCAN with spin–orbit coupling": -2.39}, {"member": "Sc2Pd (Fd-3m)", "note": "It has a gap, or nearly one, in PBEsol, so it may be no metal. In HSE06 the program warned of a possible lower state, with a gap or unpaired spins, though true metals can get that warning too. None was searched for. In r²SCAN its bands' parts of the mean Hall coefficient for equal paths nearly cancel, so unequal scattering could change even its sign. In r²SCAN with spin–orbit coupling the Hall tensor's terms change sharply with energy, which our row of energies may not resolve, so at 295 K it may be 10% off or more. There's no value in PBEsol.", "r²SCAN": 3.78, "LAK": 0.424, "HSE06": 4.35, "r²SCAN with spin–orbit coupling": 13.3}, {"member": "Hf2Pd (Fd-3m)", "note": "It has a gap, or nearly one, in HSE06, so it may be no metal. A hybrid's coarse mesh can open a false gap. There's no value in HSE06.", "r²SCAN": 7.76, "PBEsol": 5.51, "LAK": 17.3, "r²SCAN with spin–orbit coupling": 8.6}], "agreement": {"margin": 0.05, "all methods": {"on_each_member's_sign": {"agree": 3, "disagree": 0}, "on_each_pair's_order": {"agree": 2, "disagree": 1}}, "LAK against r²SCAN": {"on_each_member's_sign": {"agree": 3, "disagree": 0}, "on_each_pair's_order": {"agree": 3, "disagree": 0}, "mean_difference": 2.28, "mean_absolute_difference_as_percent_of_the_mean_size": 96.8, "mean_absolute_difference_in_changes_between_members_as_percent_of_their_mean_size": 126.2}, "r²SCAN with spin–orbit coupling against r²SCAN": {"on_each_member's_sign": {"agree": 3, "disagree": 0}, "on_each_pair's_order": {"agree": 2, "disagree": 1}, "mean_difference": 3.48, "mean_absolute_difference_as_percent_of_the_mean_size": 74.5, "mean_absolute_difference_in_changes_between_members_as_percent_of_their_mean_size": 92.5}, "PBEsol against r²SCAN": {"on_each_member's_sign": {"agree": 2, "disagree": 0}, "on_each_pair's_order": {"agree": 1, "disagree": 0}, "mean_difference": -1.1, "mean_absolute_difference_as_percent_of_the_mean_size": 22.5, "mean_absolute_difference_in_changes_between_members_as_percent_of_their_mean_size": 22.5}, "HSE06 against r²SCAN": {"on_each_member's_sign": {"agree": 2, "disagree": 0}, "on_each_pair's_order": {"agree": 1, "disagree": 0}, "mean_difference": 0.07, "mean_absolute_difference_as_percent_of_the_mean_size": 16.0, "mean_absolute_difference_in_changes_between_members_as_percent_of_their_mean_size": 16.0}}}, {"quantity": "the transverse magnetoresistance at 295 K, in 10 T and for a path of 10 nm, in %", "methods_and_checks": ["Plane-wave PAW DFT, on perfect crystals at zero pressure, some of which may really be disordered, or stable only at another pressure or temperature. The main method is r²SCAN. Every method takes the main one's 0 K lattice. The transport is semiclassical, and the scattering isn't calculated: all states are assumed to have equal paths. It's a mean over three axes at right angles, and has no lab check."], "members": [{"member": "Mg2Pd (Fd-3m)", "note": "In HSE06 the program warned of a possible lower state, with a gap or unpaired spins, though true metals can get that warning too. None was searched for.", "r²SCAN": 11.0, "PBEsol": 13.0, "LAK": 11.0, "HSE06": 11.0, "r²SCAN with spin–orbit coupling": 11.0}, {"member": "Sc2Pd (Fd-3m)", "note": "It has a gap, or nearly one, in PBEsol, so it may be no metal. In HSE06 the program warned of a possible lower state, with a gap or unpaired spins, though true metals can get that warning too. None was searched for. There's no value in PBEsol.", "r²SCAN": 2.0, "LAK": 1.6, "HSE06": 1.7, "r²SCAN with spin–orbit coupling": 1.3}, {"member": "Hf2Pd (Fd-3m)", "note": "It has a gap, or nearly one, in HSE06, so it may be no metal. A hybrid's coarse mesh can open a false gap. There's no value in HSE06.", "r²SCAN": 2.6, "PBEsol": 2.6, "LAK": 3.5, "r²SCAN with spin–orbit coupling": 1.4}], "agreement": {"margin": 0.01, "all methods": {"on_each_member's_sign": {"agree": 3, "disagree": 0}, "on_each_pair's_order": {"agree": 3, "disagree": 0}}, "LAK against r²SCAN": {"on_each_member's_sign": {"agree": 3, "disagree": 0}, "on_each_pair's_order": {"agree": 3, "disagree": 0}, "mean_difference": 0.167, "mean_absolute_difference_as_percent_of_the_mean_size": 8.3, "mean_absolute_difference_in_changes_between_members_as_percent_of_their_mean_size": 14.4}, "r²SCAN with spin–orbit coupling against r²SCAN": {"on_each_member's_sign": {"agree": 3, "disagree": 0}, "on_each_pair's_order": {"agree": 3, "disagree": 0}, "mean_difference": -0.633, "mean_absolute_difference_as_percent_of_the_mean_size": 12.2, "mean_absolute_difference_in_changes_between_members_as_percent_of_their_mean_size": 13.3}, "PBEsol against r²SCAN": {"on_each_member's_sign": {"agree": 2, "disagree": 0}, "on_each_pair's_order": {"agree": 1, "disagree": 0}, "mean_difference": 1.0, "mean_absolute_difference_as_percent_of_the_mean_size": 14.7, "mean_absolute_difference_in_changes_between_members_as_percent_of_their_mean_size": 23.8}, "HSE06 against r²SCAN": {"on_each_member's_sign": {"agree": 2, "disagree": 0}, "on_each_pair's_order": {"agree": 1, "disagree": 0}, "mean_difference": -0.15, "mean_absolute_difference_as_percent_of_the_mean_size": 2.3, "mean_absolute_difference_in_changes_between_members_as_percent_of_their_mean_size": 3.3}}}]}